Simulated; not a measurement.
{"formula": "Ni3Al", "space_group": "Pm-3m", "property": "orbital make-up of the electronic states", "method": {"name": "r²SCAN, with Löwdin's projections of the states", "program": "our DFT code", "known_error": "In our tests on 61 crystals, our DFT code and VASP agreed within 0.05 eV on a centre and 1 point on a share nine times in ten, but another choice of orbitals often changes a share by 10 to 60% of itself, and typically moves a centre by 0.1 eV, or by 0.3 for an early metal's d and 0.7 for a metal's p."}, "notes": ["Our DFT code projects the states on free atoms' orbitals, made orthogonal by Löwdin's method, and our own script averages over energy, so counts and shares are approximate.", "A shell's centre is the mean energy of the middle 80% of its filled states, over all its element's atoms, and its marks are the means around their 10% and 90% points. Its count includes its share of the bonds, so a formally empty shell has one too.", "Energies are from the Fermi level, and states are counted down to −12 eV, or −17 for Al 3p. A shell may have gaps between its marks, so its centre is a mean and needn't be a level. Weight in a distant band can pull a mark far out, and the centre too.", "Densities of states are of both spins, and are converged to about 5%, except beside narrow peaks and in dips. Those at the Fermi level are averaged over about 0.1 eV, so beside a steep edge they take in its tail.", "The rest of the states lies in shells that aren't named, such as most elements' outer s, or in no orbital, as between the atoms. Most metals' empty p shells aren't projected on, so their neighbours' counts and shares take in part of that weight.", "The remaining notes are on the crystal's structure and ground state.", "r²SCAN can give a metal moments that are too large, or that the real one lacks, and can choose the wrong order."], "structure": {"cell": {"a": 3.526}, "sites": [["Ni", "3c", 0, 0.5, 0.5], ["Al", "1a", 0, 0, 0]], "relaxed_in": "r²SCAN", "starting_structure": "a calculated one from the Materials Project"}, "values": {"filled_shells": {"Ni 3d": {"electrons_per_atom": 8.9, "centre_eV": -2.07, "lower_mark_eV": -3.9, "upper_mark_eV": -0.7}, "Al 3p": {"electrons_per_atom": 2.4, "centre_eV": -4.37, "lower_mark_eV": -7.4, "upper_mark_eV": -1.8}}, "states_at_the_fermi_level_per_eV_per_atom": 0.51, "mean_states_per_eV_per_atom_in_ranges_from_the_fermi_level": {"−1.5 to 0 eV": 1.83, "−0.3 to 0 eV": 0.49, "0 to 0.3 eV": 0.66, "0 to 1.5 eV": 0.42}, "shares_at_the_fermi_level_percent": {"Ni 3d": 80, "Al 3p": 6, "the rest": 14}, "states_at_the_fermi_level_per_eV_per_atom_of_its_element": {"Ni 3d": 0.54, "Al 3p": 0.12}}, "ground_state": {"method": "r²SCAN", "program": "our DFT code", "energy_above_hull_meV_per_atom": 0, "magnetic_order": "ferromagnetic"}, "notes_on_the_results": {"notes": ["Within 1.5 eV of the Fermi level the density of states, per eV and atom and averaged over about 0.1 eV, is highest (3.17) at −1.30 eV. It stays above half of that from −2.08 to −0.58 eV. Within 1.5 eV of the Fermi level it is lowest (0.26) at +0.65 eV."]}, "run_times": {"this_property": ["Our DFT code, r²SCAN single point with density of states (4 atoms, 10×10×10 k-mesh, 19×19×19 k-mesh for the density of states, spin-polarised): 13 s on 4 vCPUs (AMD EPYC)."]}}